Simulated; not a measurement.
{"formula": "Ba4InIr3O12", "space_group": "C2/m", "property": "surface energy and work function", "of": {"face": "(2 0 -1)", "terminations": ["In, with Ba at 0.61 Å beneath it as cut", "Ba, with O at 0.08 Å beneath it as cut"]}, "method": {"name": "r²SCAN on a slab", "program": "dft", "known_error": "In our r²SCAN tests on four faces of Fe and Ni, work functions were 0.25 to 1.0 eV too low, and Fe's mean surface energy matched measurement; other magnets' are untested."}, "notes": ["The slab was started in the crystal's magnetic order, and no other was tried at the face.", "The surface stress is rough: in our test on one face of a metal, it went from 0.8 to 1.9 N/m with the mesh and the thickness.", "The moments are sizes, for each element's outermost atoms, however deep those lie. Each is within a sphere whose radius is about 0.4 of its atom's shortest bond, so a change in that bond at the face changes the value by that alone.", "The cut breaks 24.7 Ba–O (2.80 to 3.35 Å) and 5.3 In–O (2.14 to 2.15 Å) bonds per nm², for the two new faces together.", "The slab's two sides differ, so its energy and stress are their means, and any pair of numbers is in the order of the terminations.", "The slab is bare and stoichiometric. A learned potential (PET-OMat) chose its cut and starting positions, from which r²SCAN relaxed it, with its middle held. A reconstruction may have been missed, and no other thickness was tried.", "The values leave out spin–orbit coupling.", "The remaining notes are on the crystal's structure and ground state.", "The ground state's band edges weren't searched for again with spin–orbit coupling, so its gap with that may be too wide. The ground state's two gaps alone don't show whether spin–orbit coupling has inverted the bands.", "Without a U, r²SCAN can turn an insulating oxide or halide with moments into a metal.", "The magnetic orders were compared without spin–orbit coupling, which is strong on Ir, and can change which is lowest.", "r²SCAN can give a metal moments that are too large, or that the real one lacks, and can choose the wrong order."], "structure": {"cell": {"a": 10.159, "b": 5.792, "c": 10.41, "beta": 111.26}, "sites": [["Ba", "4i", 0.1295, 0, 0.3806], ["Ba", "4i", 0.2833, 0, 0.8658], ["In", "2a", 0, 0, 0], ["Ir", "2d", 0, 0.5, 0.5], ["Ir", "4i", 0.4223, 0, 0.2395], ["O", "4i", 0.2251, 0, 0.1041], ["O", "4i", 0.3765, 0, 0.6153], ["O", "8j", 0.0212, 0.2584, 0.8623], ["O", "8j", 0.1231, 0.2695, 0.6369]], "relaxed_in": "r²SCAN", "starting_structure": "a guess, made by putting other elements into another crystal's structure, and relaxing or resizing it with learned potentials", "slab": {"atoms": 120, "thickness_A": 15.1, "surface_cell": {"a": 5.79, "b": 19.58, "gamma": 90.0}}}, "values": {"mean_surface_energy_J_per_m2": 0.85, "work_function_eV": [4.04, 3.33], "mean_tensile_surface_stress_averaged_over_directions_N_per_m": 0.4, "outer_atoms_move_out_from_slab_middle_A": [{"In": 0.11}, {"Ba": -0.18}], "moment_within_spheres_of_topmost_atoms_μB": [{"Ir": 0.68}, {"Ir": 0.79}], "their_moment_within_spheres_in_the_crystal_μB": [{"Ir": 0.47}, {"Ir": 0.47}]}, "ground_state": {"method": "r²SCAN", "program": "dft", "energy_above_hull_meV_per_atom": 0, "magnetic_order": "antiferromagnetic"}, "notes_on_the_results": {"notes": ["Another cut of this face gives 0.84 J/m².", "The remaining notes are on the crystal's structure and ground state.", "The ground state's Fermi level lies about 0.4 eV below a gap of about 0.3 eV, with 4 holes between them for every 40 atoms."]}, "run_times": {"this_property": ["The learned potential PET-OMat, first guess at the structure, which DFT may not use (40 atoms): 9 s on 4 vCPUs (AMD EPYC).", "The learned potential PET-OMat, screening and relaxations of candidate slabs, 5 runs: from 11 s (at most 96 atoms) to 11 min (at most 159 atoms, 8 faces) on 16 vCPUs, summing to 21 min.", "r²SCAN relaxation in a fixed cell, 6 runs (spin-polarised, cell with vacuum): from 2.9 min (40 atoms, 49 k-points, 6 steps) to 25 min (120 atoms, 14 k-points, 9 steps) on 16 vCPUs, summing to 78 min.", "r²SCAN single point, 10 runs (spin-polarised): from 2.8 min (40 atoms, 100 k-points, cell with vacuum) to 16 min (120 atoms, 30 k-points, cell with vacuum) on 16 vCPUs, summing to 88 min.", "Together these used 50 vCPU-hours.", "These runs were for 6 cuts of its faces together."]}}